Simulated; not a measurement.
{"formula": "Rb4PbNp3O12", "space_group": "Im-3m", "property": "effective masses", "method": {"name": "r²SCAN without spin–orbit coupling or phonons, as the bare bands' conductivity masses, averaged over each edge's carriers at 300 K", "program": "The DFT code and BoltzTraP2 26.3.1"}, "notes": ["The distance to the next band is the least at one k-point, among the states within 0.1 eV of the edge.", "The moments are held in their order, which a real crystal may have lost at 300 K. Another order, even of nearly the same energy, can halve or double a heavy mass.", "Values are capped at 50 mₑ. A heavier mass is only rough, and the interpolation's noise can make it far too light.", "The calculated cell is nearly 8 copies of a smaller one. That folds the bands, so the next band can be the same one, brought from another wavevector.", "In reality an actinide's 5f bands are much changed by spin–orbit coupling and by correlation, which are left out, so the figures for any edge that is made of them are only a rough guide.", "The remaining notes are on the crystal's structure and ground state.", "A partly filled 5f shell has several states in r²SCAN, and a calculation can end in one that is up to 0.1 eV per atom above the lowest, with another gap and another ranking of the magnetic orders.", "The ground state's moments on neptunium are the spins alone, without the orbital moments that spin–orbit coupling brings. The real moments on neptunium, and their order, may be quite different, or they may vanish.", "r²SCAN puts the filled 5f levels of neptunium too high and the empty ones too low, so the real gap may be much wider than r²SCAN's, as it was by 1.5 to 2 eV in our tests of three dioxides.", "With spin–orbit coupling a gap in r²SCAN is usually too narrow, so it needn't be nearer the real one than the gap without.", "r²SCAN can choose the wrong magnetic order, or give one to a crystal that really has none."], "caution": "Some of these results are doubtful; see the notes after them.", "structure": {"cell": {"a": 8.725}, "sites": [["Rb", "8c", 0.25, 0.25, 0.25], ["Pb", "2a", 0, 0, 0], ["Np", "6b", 0, 0.5, 0.5], ["O", "12d", 0.25, 0, 0.5], ["O", "12e", 0.2813, 0, 0]], "relaxed_in": "r²SCAN", "starting_structure": "a calculated one from the Alexandria database"}, "values": {"electron_mass_mₑ": 3.1, "electron_density_of_states_mass_mₑ": 6.0, "effective_density_of_conduction_states_at_300_K_per_cm3": 3.6e+20, "distance_to_the_next_conduction_band_of_its_spin_eV": 0.0, "hole_mass_mₑ": "over 50", "hole_density_of_states_mass_mₑ": 47, "effective_density_of_valence_states_at_300_K_per_cm3": 8.2e+21, "distance_to_the_next_valence_band_of_its_spin_eV": 0.0}, "ground_state": {"method": "r²SCAN", "program": "dft", "energy_above_hull_meV_per_atom": 0, "magnetic_order": "antiferromagnetic"}, "notes_on_the_results": {"notes": ["Three bands of one spin meet at the conduction bottom, to within 5 meV.", "Holes: 2400 mₑ in all directions. Their density-of-states mass, with all bands and valleys, is 47.3 mₑ. Two bands of one spin meet at the edge, to within 5 meV.", "The gap of these bands, 1.72 eV, is well under HSE06's, 3.09, so their edges may be other states than the real ones, or have other shapes.", "The remaining notes are on the crystal's structure and ground state.", "The ground state's band edges weren't searched for again with spin–orbit coupling, so its gap with that may be too wide."], "on_the_method": {"known_error": "We have no test on magnets or on bands as narrow as its electrons' and holes', whose masses depend strongly on the functional, and whose real carriers often hop as small polarons."}}, "run_times": {"this_property": ["r²SCAN single point with band energies, 8 runs (40 atoms, 54 k-points, spin-polarised): from 24 s (bands at 1 k-point) to 9.4 min (bands at 160 k-points) on 16 vCPUs, summing to 28 min.", "BoltzTraP2, band interpolation and Boltzmann transport (40 atoms, 28 bands, 73 irreducible k-points): 5 s on 4 vCPUs (Intel Xeon).", "Together these used 7.4 vCPU-hours."]}}